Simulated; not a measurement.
{"formula": "SrNiAl4", "space_group": "Pmma", "property": "optical response and colour of a metal", "method": {"name": "r²SCAN", "program": "dft", "known_error": "In our tests on 21 metals, its reflectance near 633 nm missed the measured one by 4 percentage points in the median, but by 19 to 28 in copper, TiN and AuAl₂, and in an earlier test by 38 in VN."}, "notes": ["The spectrum is that of independent particles, without local fields or spin–orbit coupling. The free electrons' damping isn't calculated, but taken as 0.1 eV. The transitions between bands are smeared by 0.1 eV, and their lifetimes, which would smooth peaks and dips, are left out.", "A reflectance is a flat surface's at normal incidence, and the colour is that of its mirror reflection in daylight. They and ε are means over polarisations. The film is free-standing and has that mean ε, and the sunlight is AM1.5G. The sphere is far smaller than the wavelength, and a value for a range is a mean over photon energy.", "The lowest plasmon is taken as the first energy at which ε₁ rises through zero with an ε₂ under 2, or under 5 if that zero is sharp. The strongest peak of energy loss can lie far higher. Over 8 eV ε₁ often grazes zero, so the plasmon can be many eV wide, and another zero could have counted. Its energy hasn't been tested against measurement."], "values": {"unscreened_plasma_energy_of_free_electrons_eV": 3.29, "least_unscreened_plasma_energy_over_polarisations_eV": 2.91, "polarisation_of_plasmon_and_onset": "along c", "lowest_plasmon_eV": 13.73, "interband_onset_eV": null, "reflectance_percent": {"450 nm": 61, "550 nm": 58, "633 nm": 58, "650 nm": 58}, "permittivity_at_633_nm": {"ε1": 1.9, "ε2": 29}, "interband_ε2": {"0.5 eV": 20, "0.75 eV": 21, "1 eV": 27, "1.25 eV": 35, "1.5 eV": 35, "2 eV": 28, "3 eV": 17, "5 eV": 6.4}, "colour_CIELAB": {"L*": 81, "a*": 1, "b*": -2, "C*": 2}, "sunlight_absorbed_by_an_opaque_piece_percent": 42, "daylight_through_a_10_nm_film_percent": 16, "width_of_hyperbolic_range_eV": 0.0, "absorption_of_a_small_sphere_in_water_um2_per_um3": {"400 to 700 nm": 11, "700 to 1350 nm": 3.4}, "mean_interband_ε2_from_800_to_2500_nm": 28}, "structure": {"cell": {"a": 7.715, "b": 3.986, "c": 7.435}, "sites": [["Sr", "2e", 0.25, 0, 0.4075], ["Ni", "2e", 0.25, 0, 0.8336], ["Al", "2a", 0, 0, 0], ["Al", "2f", 0.25, 0.5, 0.056], ["Al", "4j", 0.0719, 0.5, 0.7368]], "relaxed_in": "r²SCAN", "starting_structure": "a calculated one from the Alexandria database"}, "ground_state": {"method": "r²SCAN", "program": "dft", "energy_above_hull_meV_per_atom": 15, "magnetic_order": "none"}, "notes_on_the_results": {"notes": ["The free electrons' plasma energy is 3.29 eV (2.9 along a, 3.4 along b and 3.6 along c). The plasmon is given for light polarised along c, where the crystal conducts best. That polarisation's ε₁ first rises through zero at 0.66 eV, but with an ε₂ of 25 that is too damped to count as a plasmon. The lowest zero that is sharp, or has little loss, is the plasmon at 13.73 eV.", "Up to 8 eV, the mean ε₂ of the transitions between bands has a local peak of 36 at 1.4 eV. For light polarised along c, the ε₂ of the transitions between bands is already over 1 at 0.3 eV, the lowest energy that is looked at, so no onset is given. A clear window, in which it stays under 1 just above the plasmon, is looked for only where the plasmon lies under 5 eV.", "At 633 nm, by axis, ε is −1.9 + 34i along a, 6.5 + 29i along b and 1.2 + 23i along c. Depending on the polarisation, it reflects 63% along a, 57% along b and 55% along c, a contrast of 8 points.", "The absorption of a small sphere of it in water has no strong, clear peak between 0.5 and 5 eV, but rises to 76 μm² per μm³ by 5 eV. The sphere's plasmon needs ε₁ near −3.5 and a small ε₂.", "From 1.79 eV to 2.71 eV, ε₁ is negative for one polarisation and positive for another, and that is the widest of several such stretches. But to count as hyperbolic it has to be larger in size than ε₂ in both, and no such range is 0.05 eV wide. Within that stretch it comes nearest at 2.52 eV, where ε is −9.8 + 25i along a, 5.0 + 23i along b and −3.1 + 22i along c."]}, "run_times": {"this_property": ["r²SCAN single point with independent-particle optics (12 atoms, 270 k-points, 135-point k-mesh for the optics, 129 bands, k·p interpolation between the k-points): 1.8 min on 4 vCPUs (AMD EPYC)."]}}